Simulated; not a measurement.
{"formula": "C22H12MnO8", "space_group": "P-1", "property": "lattice thermal conductivity", "of": {"temperature_K": 600}, "method": {"name": "the phonons' Boltzmann equation with three-phonon, four-phonon and isotope scattering but none by spins, and wave-like tunnelling between branches, on forces from r²SCAN+rVV10", "program": "The DFT code, phono3py 4.13 and FourPhonon 1.3, with our own scripts for the force constants", "known_error": "In our tests near 300 K, some in PBEsol, crystals that were too anharmonic for this method or had imaginary modes came out at 0.3 to 4 times the measured value."}, "notes": ["The forces are those of the antiferromagnetic state that was calculated, at 0 K. Heat that the spins carry is left out, and so is their scattering of phonons. That scattering would lower the lattice's part, above all where the spins are disordered. In our test at 300 K, MnF₂, MnO and MnTe, and NiO and Fe₂O₃ with a U, came out at 0.7 to 1.4 times their measured conductivities, but Cr₂O₃ at 3.4 times.", "An element's sites are numbered in the order in which the structure lists them.", "Wavevectors q are in the reciprocal axes of the conventional cell.", "The remaining notes are on the crystal's structure and ground state.", "Without a U, the gap in r²SCAN+rVV10 of a compound with moments on an open d shell can be several times too narrow.", "r²SCAN+rVV10 can choose the wrong magnetic order, or give one to a crystal that really has none."], "caution": "Some of these results are doubtful; see the notes after them.", "structure": {"cell": {"a": 4.599, "b": 9.6, "c": 9.86, "alpha": 76.11, "beta": 80.51, "gamma": 79.32}, "sites": [["Mn", "1a", 0, 0, 0], ["H", "2i", 0.0697, 0.8255, 0.7488], ["H", "2i", 0.1698, 0.6371, 0.3081], ["H", "2i", 0.2987, 0.5943, 0.8848], ["H", "2i", 0.319, 0.2012, 0.6223], ["H", "2i", 0.4038, 0.4039, 0.4457], ["H", "2i", 0.4856, 0.2357, 1.0117], ["C", "2i", 0.0105, 0.7254, 0.7373], ["C", "2i", 0.0749, 0.4643, 0.7983], ["C", "2i", 0.1183, 0.5347, 0.2975], ["C", "2i", 0.1432, 0.5952, 0.813], ["C", "2i", 0.1985, 0.3259, 0.8856], ["C", "2i", 0.1925, 0.2718, 0.355], ["C", "2i", 0.2475, 0.4042, 0.3744], ["C", "2i", 0.3493, 0.1328, 0.4278], ["C", "2i", 0.4042, 0.1144, 0.5667], ["C", "2i", 0.4269, 0.0273, 0.2086], ["C", "2i", 0.4496, 0.0151, 0.3614], ["O", "2i", 0.1009, 0.2119, 0.8951], ["O", "2i", 0.2387, 0.9661, 0.1776], ["O", "2i", 0.3882, 0.9015, 0.8801], ["O", "2i", 0.4171, 0.3337, 0.9519]], "relaxed_in": "r²SCAN+rVV10", "starting_structure": "a measured one from the Crystallography Open Database"}, "values": {"conductivity_W_per_m_K": null}, "ground_state": {"method": "r²SCAN+rVV10", "program": "dft", "energy_above_hull_meV_per_atom": 188, "magnetic_order": "antiferromagnetic"}, "notes_on_the_results": {"notes": ["The conductivity isn't settled, since the calculation gives its phonons a mean width of 13.6% of their frequencies, which is too wide for the method, whose limit is 8%. That width may be the method's error, since the crystal has stiff bonds, with phonons up to 3204 cm⁻¹, and where such bonds swing, as in a molecular ion, this method can overstate four-phonon scattering. Without four-phonon scattering, whose calculated rates are unsure once they are so high, the mean width would be 2.5%. The fitted force constants give no imaginary phonon.", "The solution itself came to 1.79 W/(m K), as a mean over directions. That and the figures below may be far off, and count as no values. In our tests, crystals that were too anharmonic mostly came out at 0.4 to 0.9 times their measured conductivities, but CuI at 4 times. The force constants were fitted to the forces in 70 randomly displaced supercells, with Born charges found by perturbation theory with PBEsol+U, on the crystal as relaxed in that, with a U of 3.9 eV on Mn.", "By direction, the solution came to 1.40 W/(m K) along a, 2.09 along b and 1.77 along c, and its principal values are 0.56, 1.69 and 3.12. The lowest lies 35° from the normal to b and c.", "The heat capacity is 2.82 MJ/(m³ K). In displacements as large as classical thermal motion's, the cubic forces are 17% of the harmonic ones. The strongest bonds set that figure, which says little of a loosely held atom. Over all the modes, most of which carry little heat, the phonons' widths are on average 13.6% of their frequencies, and would be 2.5% without four-phonon scattering. Four-phonon collisions make 33% of the scattering of those that carry the heat.", "Half of the heat is carried by phonons below 46 cm⁻¹, and nine tenths below 241, in a spectrum that reaches 3204 and whose widest gap runs from 1693 to 2901. Half is carried by free paths of over 5.9 nm, in modes that hold 0.38% of the heat capacity. Half is carried by phonons that are faster than 3.0 km/s, and half by those that live longer than 1.7 ps. These medians follow whichever modes still carry the heat, so more scattering can raise them. Those figures are of the mean over directions. In the worst one, half of the heat is carried by modes that hold 0.23% of the heat capacity, and the carriers' velocities have a median component that way of 1.5 km/s, and their lifetimes a median of 2.3 ps. In the best, those are 0.23%, 3.4 km/s and 1.7 ps.", "By frequency, in steps of 50 cm⁻¹ from zero, the shares of the heat are 58, 19, 5, 3, 6, 4 and 2%, with 3% above 350. By branch, counted from the lowest at each wavevector, the first 6 carry 17, 26, 28, 3, 1 and 1%, and the other 123 together 24%.", "These are the 8 modes with the largest shares of the heat on this mesh of 81 wavevectors, each with its number of equivalent wavevectors, its frequency, speed and lifetime, and their joint share: branch 3 at q = (1/9, 0, 0), ×2, 40 cm⁻¹, 8.5 km/s, 5.2 ps, 21.1%; branch 2 at q = (1/9, 0, 0), ×2, 27 cm⁻¹, 3.4 km/s, 8.3 ps, 5.4%; branch 2 at q = (0, 0, 1/3), ×2, 46 cm⁻¹, 3.8 km/s, 3.4 ps, 4.7%; branch 3 at q = (1/9, 1/3, 0), ×2, 63 cm⁻¹, 4.8 km/s, 1.7 ps, 3.3%; branch 1 at q = (1/9, 0, 0), ×2, 22 cm⁻¹, 2.8 km/s, 6.8 ps, 3.0%; branch 2 at q = (1/9, 1/3, 0), ×2, 49 cm⁻¹, 3.4 km/s, 2.6 ps, 2.6%; branch 2 at q = (0, 1/3, 1/3), ×2, 44 cm⁻¹, 4.2 km/s, 1.4 ps, 2.3%; branch 1 at q = (1/9, 0, 1/3), ×2, 31 cm⁻¹, 2.6 km/s, 4.0 ps, 2.2%. The modes nearest Γ also stand for the longer waves that the mesh misses, so their shares, and those of the lowest frequencies, depend on the mesh. The four-phonon rates are sampled at random, so the lifetime and share of a mode that is scattered mostly that way can be far off.", "It would be 30% higher without four-phonon scattering, the same with one isotope of each element, and the same by relaxation times, which treat every collision as resisting the flow. Tunnelling between modes gives 69% of it, or 1.2 W/(m K), which is left out of the shares of the heat above. Our own correction for the longest sound waves, which phono3py's mesh samples poorly, gives 5% of the conductivity. In grains of 100 nm, whose walls scatter every phonon, it is 1.72 W/(m K), or 96% as much. That includes 1.2 W/(m K) of tunnelling, which was calculated again with the walls' scattering added to the modes' widths. Of the heat in those grains, tunnelling aside, half is carried below 48 cm⁻¹ and nine tenths below 264, and the lowest three branches carry 68%. With tunnelling, the conductivity within such a grain is 1.32 W/(m K) along a, 2.05 along b and 1.70 along c. Tunnelling isn't calculated again for the mean values without four-phonon scattering and with one isotope of each element, but is held at 1.2 W/(m K).", "By the fitted force constants, the lowest optical mode at Γ is 69 cm⁻¹, with 52% of its kinetic energy on C and 45% on O (18% on O1 and 11% on O3); and the lowest mode of the waves that double the cell, at q = (0, 1/2, 0), is 29 cm⁻¹, with 45% of its kinetic energy on C, 34% on O (11% on O2 and 10% on O3) and 19% on Mn. Under 40 cm⁻¹ the fit can be off by tens of cm⁻¹, and can hide a weak instability. A mode can be low because its atoms are heavy, so these shares needn't show which atom is held most loosely.", "At 600 K its phonons are strongly damped. Heat then also shifts their frequencies, which is left out, and can change the value by a third or more. The widths and the four-phonon share may be too high, and the conductivity too low, since the crystal has stiff bonds, with phonons up to 3204 cm⁻¹, and where such bonds swing, as in a molecular ion, this method can overstate four-phonon scattering. Hydrogen's zero-point motion is large, and its effect on the force constants is left out. In our test, r²SCAN gave LiH 1.5 times its measured conductivity, and NaH 3 times a pressed pellet's.", "In its harmonic spectrum, by frozen waves, a mode at Γ or on the zone's boundary is too soft, beside the calculation's noise, to be sure of its frequency or that it's real.", "The remaining notes are on the crystal's structure and ground state.", "Its volume ends 9% smaller than in the measured structure from which it began."]}, "run_times": {"this_property": ["Drawing of randomly displaced supercells: 24 s on 4 vCPUs (AMD EPYC).", "r²SCAN+rVV10 single point, 74 runs (spin-polarised): from 33 s (258 atoms, 4 k-points) to 8.9 min (430 atoms, 2×2×2 k-mesh) on 16 vCPUs, summing to 2.4 h.", "PBEsol+U single point, 2 runs (86 atoms, spin-polarised): 18 s (18 k-points) and 31 s (48 k-points) on 16 vCPUs (Intel Xeon).", "PBEsol+U relaxation (86 atoms, 18 k-points, spin-polarised, 13 steps): 57 s on 16 vCPUs (Intel Xeon).", "PBEsol+U single point with band energies, 3 runs (86 atoms, 48 k-points, spin-polarised): from 37 s (bands at 15 k-points) to 2.4 min (bands at 70 k-points) on 16 vCPUs (Intel Xeon), summing to 4.0 min.", "PBEsol+U DFPT permittivity and Born charges with their ground state (86 atoms, 18 k-points, further k-points of its own for the field's response, spin-polarised): 4.5 min on 16 vCPUs (Intel Xeon).", "phono3py and FourPhonon, phonon Boltzmann transport with three-phonon scattering and randomly sampled four-phonon processes, after a fit of force constants to given forces (43 atoms, 81 three-phonon q-points): 62 min on 16 vCPUs (Intel Xeon).", "Together these used 58 vCPU-hours."]}}